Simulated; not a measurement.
{"formula": "RbSn2Br5", "space_group": "I4/mcm", "property": "Bader charges", "method": {"name": "r²SCAN+rVV10, with Bader's analysis of the density", "program": "our DFT code", "known_error": "In our tests on over 100 crystals, our DFT code's and VASP's mean charges of an element differed by 0.01 e in the median, and by about 0.3 e at most, in perchlorates, where our DFT code's match a calculation with all the electrons."}, "notes": ["A Bader charge is not an oxidation state: in a salt it's usually smaller, and in an alloy it also counts how the atoms share the space.", "Our own script averages the atoms' charges, and gives any maximum of the density on a bond between two like atoms of a non-metal or metalloid to those atoms.", "The values leave out spin–orbit coupling.", "The remaining notes are on the crystal's structure and ground state.", "The gap of a halide in r²SCAN+rVV10 is typically 25 to 35% too narrow, by our tests."], "structure": {"cell": {"a": 8.355, "c": 14.604}, "sites": [["Rb", "4a", 0, 0, 0.25], ["Sn", "8h", 0.1777, 0.6777, 0], ["Br", "4c", 0, 0, 0], ["Br", "16l", 0.1605, 0.6605, 0.364]], "relaxed_in": "r²SCAN+rVV10", "starting_structure": "a calculated one from the Materials Project"}, "values": {"mean_charges_e": {"Rb": 0.85, "Sn": 1.19, "Br": -0.64}, "mean_basin_volumes_Å3": {"Rb": 27.3, "Sn": 23.4, "Br": 36.2}}, "ground_state": {"method": "r²SCAN+rVV10", "program": "our DFT code", "energy_above_hull_meV_per_atom": 0, "magnetic_order": "none"}, "run_times": {"this_property": ["Our DFT code, r²SCAN+rVV10 single point with Bader charges (16 atoms, 75 k-points): 27 s on 4 vCPUs (AMD EPYC)."]}}